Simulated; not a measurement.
{"formula": "Mg3PtIn3Ge2", "space_group": "P-62m", "property": "electric field gradients and quadrupole couplings", "method": {"name": "r²SCAN", "program": "dft", "known_error": "These runs use's own PAW data, which differ from the ground state's."}, "notes": ["The gradients are for atoms at rest. Vzz is the tensor's principal value of largest size. A coupling is the size of eQVzz/h, for the isotope's tabulated quadrupole moment Q (Stone, IAEA, INDC(NDS)-0833, 2021).", "Spin–orbit coupling is left out, which can move the gradients at and beside Pt and In. In our tests it moved some heavy elements' by next to nothing, and Bi's in Bi₂Se₃ by over half.", "We haven't compared a gradient at Pt with measurement, so the known error doesn't cover it."], "caution": "Some of these results are doubtful; see the notes after them.", "structure": {"cell": {"a": 7.209, "c": 4.11}, "sites": [["Mg", "3f", 0.387, 0, 0], ["Pt", "1a", 0, 0, 0], ["In", "3g", 0.7429, 0, 0.5], ["Ge", "2d", "1/3", "2/3", 0.5]], "relaxed_in": "r²SCAN", "starting_structure": "a calculated one from the Alexandria database"}, "values": {"sites": {"Mg": {"Vzz_1e21_V_per_m2": -1.07, "asymmetry": 0.1, "isotope": "25Mg", "quadrupole_coupling_size_MHz": 5.16, "highest_NQR_line_MHz": 1.55}, "Pt": {"Vzz_1e21_V_per_m2": 12.8, "asymmetry": 0.0, "Vzz_axis": "along c"}, "In": {"Vzz_1e21_V_per_m2": 5.67, "asymmetry": 0.83, "isotope": "115In", "quadrupole_coupling_size_MHz": 106, "highest_NQR_line_MHz": 16.6}, "Ge": {"Vzz_1e21_V_per_m2": -4.07, "asymmetry": 0.0, "isotope": "73Ge", "quadrupole_coupling_size_MHz": 19.3, "highest_NQR_line_MHz": 3.21}}}, "ground_state": {"method": "r²SCAN", "program": "dft", "energy_above_hull_meV_per_atom": 70, "magnetic_order": "none"}, "notes_on_the_results": {"notes": ["At Pt, a coarser mesh of k-points changes the gradient by 7%.", "By Löwdin's projections in the DFT code, Pt's d orbitals hold 9.15 electrons, and dxy + dx²−y² − (dxz + dyz)/2 − dz² is +0.07, with z along the axis of Vzz. These counts move charge from anions to cations, so they compare only between sites with like neighbours, and to about 0.03 electron. A positive imbalance makes Vzz more positive, but uneven p orbitals, which aren't counted, often outweigh it.", "The gradient at Pt is what is left of large parts that cancel.", "At Mg, In and Ge, a coarser mesh of k-points may change the gradient by up to a quarter, or by 0.04 × 10²¹ V/m² where it is small.", "Where the asymmetry is near 1, Vzz's sign and axis say little."]}, "run_times": {"this_property": ["r²SCAN single point with electric field gradients (9 atoms, 2,880 k-points): 58 s on 4 vCPUs (Intel Xeon).", "r²SCAN single point with electric field gradients on a coarser k-mesh as a check (9 atoms, 1,296 k-points): 25 s on 4 vCPUs (Intel Xeon).", "r²SCAN single point (9 atoms, 588 k-points): 30 s on 4 vCPUs (AMD EPYC).", "Together these used 7.5 vCPU-minutes."]}}